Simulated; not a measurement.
{"material": "amorphous Ga₀.₅Si₀.₅O₁.₂₇N₀.₃₂ on 4H-SiC", "family": "amorphous insulators on GaN and silicon carbide", "design": {"channel": "4H-SiC", "host": "Si", "guest": "Ga", "share": 0.5, "nitrogen": 0.2}, "what": "one periodic stack of amorphous Ga₀.₅Si₀.₅O₁.₂₇N₀.₃₂ and 4H-SiC(0001), with two interfaces", "formula": "Ga22C120H24N16O65Si142", "method": "Quenched from the melt with the learned potential PET-MAD, and partly relaxed in r²SCAN with the channel's inner planes held. The barriers use this stack's line-up, HSE06 edges for the channel, and dielectric-dependent PBE0 edges for the vibrating glass. The channel is two mirrored halves, whose backs are capped with hydrogen and face each other across a gap.", "check_against_measurements": {"summary": "Barriers for holes were compared with 18 photoemission values from three groups, mostly of simple oxides on GaN. A change of insulator within one group's values was 0.63 eV off, against 1.03 eV for predicting no change, but among the metal oxides alone it was hardly better than predicting no change. Barriers for electrons failed the same check (1.6 eV off, no better than no change), and oxynitrides, the interface's own dipole and the other properties are unchecked.", "properties": {"barrier for holes": {"bar": "missed, with an error in a change of 0.63 eV, where 0.5 was allowed and predicting no change gives 1.03", "least_change_taken_as_resolved": "0.65 eV"}}, "failed": {"barrier for electrons": "an error in a change of 1.63 eV, against a bar of 0.50 and 1.60 for predicting no change"}}, "known_limit": "Against 12 measured cases on GaN and SiC, ten of this method's conduction edges were within about 0.8 eV, as often high as low. MgO's was about 3 eV too low, and that of an oxide of Al and Ti 1.5 eV too high. So a change in the barrier for electrons between insulators was no better than predicting none.", "caveats": ["By our own rule, a cell is partly crystallised if its cations' strongest Bragg peak is over half a perfect crystal's. Glassy ones have 0.15 to 0.4 of it, and some lie between.", "The hybrid's gaps of these glasses can miss those of real films by about 2 eV either way. Silica's is 9.9 eV against a measured 8.9 (Afanas'ev and Stesmans, 2000), and MgO's barriers on GaN are 2.3 eV for holes and 0.1 for electrons, against a measured 1.2 and 2.8 (Supardan and colleagues, 2019)."], "against_photoemission": "This very pair wasn't compared. In the check's SiO₂ on 4H-SiC, the insulator's conduction edge over the channel's valence edge is 0.13 eV above one group's measured value, and the barrier for holes is 0.88 eV above one group's measured value. Nitrogen moves the valence edge, and this design may miss by another amount.", "quench_ps": 13.8, "partly_crystallised": false, "strongest_bragg_peak_of_the_cations": 0.275, "barriers_ev": {"electrons": 0.627, "holes": 1.716}, "r2scan_gap_at_one_k_point_ev": 2.376, "largest_force_left_ev_angstrom": 0.083, "structure_from_learned_potential": {"lattice_angstrom": [[9.228, 5.328, 0.0], [-9.228, 5.328, 0.0], [0.0, 0.0, 46.61]], "sites_fractional": [["Si", 0.0013, 0.5031, 0.5878], ["Si", 0.1642, 0.8314, 0.5879], ["Si", 0.0024, 0.0035, 0.5894], ["Si", 0.1688, 0.3412, 0.5883], ["Si", 0.3338, 0.6683, 0.5854], ["Si", 0.335, 0.1674, 0.5867], ["Si", 0.5016, 0.5014, 0.5894], ["Si", 0.6657, 0.8346, 0.5866], ["Si", 0.4965, 0.9956, 0.5869], ["Si", 0.6644, 0.3336, 0.5917], ["Si", 0.8345, 0.6672, 0.5875], ["Si", 0.8321, 0.17, 0.5894], ["C", 0.1657, 0.6673, 0.5732], ["C", 0.3316, 0.9984, 0.5741], ["C", 0.1681, 0.172, 0.5753], ["C", 0.335, 0.5006, 0.5743], ["C", 0.5, 0.8338, 0.5724], ["C", 0.5023, 0.335, 0.5752], ["C", 0.6679, 0.6677, 0.5749], ["C", 0.8352, 0.0043, 0.5757], ["C", 0.6652, 0.1677, 0.5763], ["C", 0.8313, 0.4973, 0.5753], ["C", 0.9995, 0.8364, 0.5744], ["C", 0.9993, 0.3346, 0.5751], ["Si", 0.1661, 0.6669, 0.5334], ["Si", 0.3327, 0.9991, 0.5337], ["Si", 0.1668, 0.168, 0.5343], ["Si", 0.3335, 0.4993, 0.5338], ["Si", 0.4997, 0.8334, 0.533], ["Si", 0.5011, 0.3339, 0.5345], ["Si", 0.6669, 0.6666, 0.5341], ["Si", 0.834, 0.0011, 0.5344], ["Si", 0.6667, 0.1675, 0.5346], ["Si", 0.8325, 0.4988, 0.5344], ["Si", 0.9998, 0.8341, 0.5341], ["Si", 0.9997, 0.3334, 0.5341], ["C", 0.1667, 0.5, 0.5205], ["C", 0.3333, 0.8333, 0.5205], ["C", 0.1667, 1.0, 0.5205], ["C", 0.3333, 0.3333, 0.5205], ["C", 0.5, 0.6667, 0.5205], ["C", 0.5, 0.1667, 0.5205], ["C", 0.6667, 0.5, 0.5205], ["C", 0.8333, 0.8333, 0.5205], ["C", 0.6667, 1.0, 0.5205], ["C", 0.8333, 0.3333, 0.5205], ["C", 0.0, 0.6667, 0.5205], ["C", 0.0, 0.1667, 0.5205], ["Si", 0.1667, 0.5, 0.4799], ["Si", 0.3333, 0.8333, 0.4799], ["Si", 0.1667, 1.0, 0.4799], ["Si", 0.3333, 0.3333, 0.4799], ["Si", 0.5, 0.6667, 0.4799], ["Si", 0.5, 0.1667, 0.4799], ["Si", 0.6667, 0.5, 0.4799], ["Si", 0.8333, 0.8333, 0.4799], ["Si", 0.6667, 1.0, 0.4799], ["Si", 0.8333, 0.3333, 0.4799], ["Si", 0.0, 0.6667, 0.4799], ["Si", 0.0, 0.1667, 0.4799], ["C", 0.1667, 0.6667, 0.4664], ["C", 0.3333, 0.0, 0.4664], ["C", 0.1667, 0.1667, 0.4664], ["C", 0.3333, 0.5, 0.4664], ["C", 0.5, 0.8333, 0.4664], ["C", 0.5, 0.3333, 0.4664], ["C", 0.6667, 0.6667, 0.4664], ["C", 0.8333, 0.0, 0.4664], ["C", 0.6667, 0.1667, 0.4664], ["C", 0.8333, 0.5, 0.4664], ["C", 0.0, 0.8333, 0.4664], ["C", 0.0, 0.3333, 0.4664], ["Si", 0.1667, 0.6667, 0.4259], ["Si", 0.3333, 0.0, 0.4259], ["Si", 0.1667, 0.1667, 0.4259], ["Si", 0.3333, 0.5, 0.4259], ["Si", 0.5, 0.8333, 0.4259], ["Si", 0.5, 0.3333, 0.4259], ["Si", 0.6667, 0.6667, 0.4259], ["Si", 0.8333, 0.0, 0.4259], ["Si", 0.6667, 0.1667, 0.4259], ["Si", 0.8333, 0.5, 0.4259], ["Si", 0.0, 0.8333, 0.4259], ["Si", 0.0, 0.3333, 0.4259], ["C", 1.0, 0.5, 0.4125], ["C", 0.1667, 0.8333, 0.4125], ["C", 0.0, 0.0, 0.4125], ["C", 0.1667, 0.3333, 0.4125], ["C", 0.3333, 0.6667, 0.4125], ["C", 0.3333, 0.1667, 0.4125], ["C", 0.5, 0.5, 0.4125], ["C", 0.6667, 0.8333, 0.4125], ["C", 0.5, 1.0, 0.4125], ["C", 0.6667, 0.3333, 0.4125], ["C", 0.8333, 0.6667, 0.4125], ["C", 0.8333, 0.1667, 0.4125], ["Si", 1.0, 0.5, 0.3719], ["Si", 0.1667, 0.8333, 0.3719], ["Si", 0.0, 0.0, 0.3719], ["Si", 0.1667, 0.3333, 0.3719], ["Si", 0.3333, 0.6667, 0.3719], ["Si", 0.3333, 0.1667, 0.3719], ["Si", 0.5, 0.5, 0.3719], ["Si", 0.6667, 0.8333, 0.3719], ["Si", 0.5, 1.0, 0.3719], ["Si", 0.6667, 0.3333, 0.3719], ["Si", 0.8333, 0.6667, 0.3719], ["Si", 0.8333, 0.1667, 0.3719], ["C", 0.1667, 0.6667, 0.3583], ["C", 0.3333, 0.0, 0.3583], ["C", 0.1667, 0.1667, 0.3583], ["C", 0.3333, 0.5, 0.3583], ["C", 0.5, 0.8333, 0.3583], ["C", 0.5, 0.3333, 0.3583], ["C", 0.6667, 0.6667, 0.3583], ["C", 0.8333, 0.0, 0.3583], ["C", 0.6667, 0.1667, 0.3583], ["C", 0.8333, 0.5, 0.3583], ["C", 0.0, 0.8333, 0.3583], ["C", 0.0, 0.3333, 0.3583], ["H", 0.1667, 0.6667, 0.3354], ["H", 0.3333, 0.0, 0.3354], ["H", 0.1667, 0.1667, 0.3354], ["H", 0.3333, 0.5, 0.3354], ["H", 0.5, 0.8333, 0.3354], ["H", 0.5, 0.3333, 0.3354], ["H", 0.6667, 0.6667, 0.3354], ["H", 0.8333, 0.0, 0.3354], ["H", 0.6667, 0.1667, 0.3354], ["H", 0.8333, 0.5, 0.3354], ["H", 0.0, 0.8333, 0.3354], ["H", 0.0, 0.3333, 0.3354], ["Si", 0.0019, 0.5056, 0.9966], ["Si", 0.1717, 0.8399, 0.0008], ["Si", 0.9952, 0.9998, 0.999], ["Si", 0.1631, 0.3348, 0.0002], ["Si", 0.3358, 0.6734, 0.002], ["Si", 0.3338, 0.1818, 0.9986], ["Si", 0.5046, 0.5109, 0.0009], ["Si", 0.6661, 0.8415, 0.0017], ["Si", 0.5017, 0.0086, 0.0013], ["Si", 0.6699, 0.3383, 0.0021], ["Si", 0.8342, 0.6702, 0.9992], ["Si", 0.8297, 0.1703, 0.9998], ["C", 0.1667, 0.6694, 0.0137], ["C", 0.3344, 0.0115, 0.0125], ["C", 0.1635, 0.1685, 0.013], ["C", 0.3337, 0.5035, 0.013], ["C", 0.4987, 0.8395, 0.0148], ["C", 0.5016, 0.342, 0.0134], ["C", 0.6703, 0.6739, 0.0139], ["C", 0.8339, 0.0062, 0.0136], ["C", 0.6673, 0.1712, 0.0154], ["C", 0.8376, 0.5069, 0.0129], ["C", 0.0007, 0.8355, 0.0125], ["C", 0.9984, 0.3381, 0.012], ["Si", 0.1659, 0.6664, 0.054], ["Si", 0.3335, 0.0026, 0.0537], ["Si", 0.1659, 0.1664, 0.0537], ["Si", 0.3334, 0.5003, 0.0541], ["Si", 0.4997, 0.8346, 0.0547], ["Si", 0.4999, 0.3346, 0.0541], ["Si", 0.6677, 0.6676, 0.0542], ["Si", 0.8338, 0.0016, 0.054], ["Si", 0.667, 0.1672, 0.0548], ["Si", 0.8351, 0.5017, 0.0537], ["Si", 0.9997, 0.8332, 0.0536], ["Si", 0.9993, 0.3344, 0.0533], ["C", 0.1667, 0.5, 0.0674], ["C", 0.3333, 0.8333, 0.0674], ["C", 0.1667, 1.0, 0.0674], ["C", 0.3333, 0.3333, 0.0674], ["C", 0.5, 0.6667, 0.0674], ["C", 0.5, 0.1667, 0.0674], ["C", 0.6667, 0.5, 0.0674], ["C", 0.8333, 0.8333, 0.0674], ["C", 0.6667, 1.0, 0.0674], ["C", 0.8333, 0.3333, 0.0674], ["C", 0.0, 0.6667, 0.0674], ["C", 0.0, 0.1667, 0.0674], ["Si", 0.1667, 0.5, 0.108], ["Si", 0.3333, 0.8333, 0.108], ["Si", 0.1667, 1.0, 0.108], ["Si", 0.3333, 0.3333, 0.108], ["Si", 0.5, 0.6667, 0.108], ["Si", 0.5, 0.1667, 0.108], ["Si", 0.6667, 0.5, 0.108], ["Si", 0.8333, 0.8333, 0.108], ["Si", 0.6667, 1.0, 0.108], ["Si", 0.8333, 0.3333, 0.108], ["Si", 0.0, 0.6667, 0.108], ["Si", 0.0, 0.1667, 0.108], ["C", 0.1667, 0.6667, 0.1216], ["C", 0.3333, 0.0, 0.1216], ["C", 0.1667, 0.1667, 0.1216], ["C", 0.3333, 0.5, 0.1216], ["C", 0.5, 0.8333, 0.1216], ["C", 0.5, 0.3333, 0.1216], ["C", 0.6667, 0.6667, 0.1216], ["C", 0.8333, 0.0, 0.1216], ["C", 0.6667, 0.1667, 0.1216], ["C", 0.8333, 0.5, 0.1216], ["C", 0.0, 0.8333, 0.1216], ["C", 0.0, 0.3333, 0.1216], ["Si", 0.1667, 0.6667, 0.1621], ["Si", 0.3333, 0.0, 0.1621], ["Si", 0.1667, 0.1667, 0.1621], ["Si", 0.3333, 0.5, 0.1621], ["Si", 0.5, 0.8333, 0.1621], ["Si", 0.5, 0.3333, 0.1621], ["Si", 0.6667, 0.6667, 0.1621], ["Si", 0.8333, 0.0, 0.1621], ["Si", 0.6667, 0.1667, 0.1621], ["Si", 0.8333, 0.5, 0.1621], ["Si", 0.0, 0.8333, 0.1621], ["Si", 0.0, 0.3333, 0.1621], ["C", 1.0, 0.5, 0.1754], ["C", 0.1667, 0.8333, 0.1754], ["C", 0.0, 0.0, 0.1754], ["C", 0.1667, 0.3333, 0.1754], ["C", 0.3333, 0.6667, 0.1754], ["C", 0.3333, 0.1667, 0.1754], ["C", 0.5, 0.5, 0.1754], ["C", 0.6667, 0.8333, 0.1754], ["C", 0.5, 1.0, 0.1754], ["C", 0.6667, 0.3333, 0.1754], ["C", 0.8333, 0.6667, 0.1754], ["C", 0.8333, 0.1667, 0.1754], ["Si", 1.0, 0.5, 0.2161], ["Si", 0.1667, 0.8333, 0.2161], ["Si", 0.0, 0.0, 0.2161], ["Si", 0.1667, 0.3333, 0.2161], ["Si", 0.3333, 0.6667, 0.2161], ["Si", 0.3333, 0.1667, 0.2161], ["Si", 0.5, 0.5, 0.2161], ["Si", 0.6667, 0.8333, 0.2161], ["Si", 0.5, 1.0, 0.2161], ["Si", 0.6667, 0.3333, 0.2161], ["Si", 0.8333, 0.6667, 0.2161], ["Si", 0.8333, 0.1667, 0.2161], ["C", 0.1667, 0.6667, 0.2296], ["C", 0.3333, 0.0, 0.2296], ["C", 0.1667, 0.1667, 0.2296], ["C", 0.3333, 0.5, 0.2296], ["C", 0.5, 0.8333, 0.2296], ["C", 0.5, 0.3333, 0.2296], ["C", 0.6667, 0.6667, 0.2296], ["C", 0.8333, 0.0, 0.2296], ["C", 0.6667, 0.1667, 0.2296], ["C", 0.8333, 0.5, 0.2296], ["C", 0.0, 0.8333, 0.2296], ["C", 0.0, 0.3333, 0.2296], ["H", 0.1667, 0.6667, 0.2526], ["H", 0.3333, 0.0, 0.2526], ["H", 0.1667, 0.1667, 0.2526], ["H", 0.3333, 0.5, 0.2526], ["H", 0.5, 0.8333, 0.2526], ["H", 0.5, 0.3333, 0.2526], ["H", 0.6667, 0.6667, 0.2526], ["H", 0.8333, 0.0, 0.2526], ["H", 0.6667, 0.1667, 0.2526], ["H", 0.8333, 0.5, 0.2526], ["H", 0.0, 0.8333, 0.2526], ["H", 0.0, 0.3333, 0.2526], ["Si", 0.996, 0.6669, 0.6372], ["O", 0.8528, 0.478, 0.8977], ["Ga", 0.5351, 0.6995, 0.9441], ["O", 0.3719, 0.8602, 0.8691], ["Ga", 0.1653, 0.99, 0.6412], ["N", 0.4051, 0.877, 0.7128], ["O", 0.1956, 0.5643, 0.6718], ["Ga", 0.9032, 0.2035, 0.8809], ["O", 0.3348, 0.2223, 0.9636], ["O", 0.3667, 0.1978, 0.77], ["O", 0.8419, 0.1835, 0.6259], ["O", 0.6667, 0.7728, 0.7248], ["Si", 0.1926, 0.0438, 0.9052], ["Si", 0.6598, 0.1755, 0.9531], ["Si", 0.7785, 0.3996, 0.8666], ["Si", 0.1568, 0.1756, 0.8502], ["Ga", 0.1079, 0.9795, 0.8006], ["O", 0.9834, 0.1159, 0.855], ["Ga", 0.3735, 0.7087, 0.6935], ["O", 0.6324, 0.1734, 0.919], ["O", 0.5134, 0.8224, 0.6678], ["O", 0.0023, 0.8997, 0.7669], ["Si", 0.533, 0.233, 0.9036], ["O", 0.9829, 0.1944, 0.679], ["O", 0.654, 0.8454, 0.9676], ["O", 0.1851, 0.0505, 0.8683], ["O", 0.4885, 0.9695, 0.6222], ["Si", 0.3357, 0.7354, 0.8947], ["O", 0.325, 0.4404, 0.9214], ["N", 0.0348, 0.5352, 0.9599], ["O", 0.8214, 0.6615, 0.9624], ["O", 0.5077, 0.3312, 0.8174], ["Ga", 0.0421, 0.4917, 0.7017], ["O", 0.5433, 0.3767, 0.9175], ["Si", 0.4945, 0.8229, 0.6347], ["O", 0.5044, 0.5021, 0.6237], ["N", 0.3378, 0.6709, 0.6223], ["O", 0.1397, 0.6665, 0.7204], ["Ga", 0.0487, 0.9728, 0.7277], ["O", 0.9419, 0.8595, 0.6984], ["Ga", 0.7735, 0.2798, 0.6547], ["N", 0.1937, 0.686, 0.916], ["O", 0.6949, 0.3831, 0.7661], ["Ga", 0.246, 0.9129, 0.8496], ["O", 0.6882, 0.0723, 0.7243], ["O", 0.5178, 0.5291, 0.9644], ["N", 0.92, 0.8405, 0.8182], ["O", 0.3654, 0.0941, 0.9062], ["O", 0.2464, 0.3271, 0.867], ["O", 0.1714, 0.1722, 0.9185], ["Si", 0.0487, 0.2176, 0.711], ["Si", 0.1832, 0.5336, 0.6376], ["O", 0.2659, 0.83, 0.7659], ["Si", 0.2591, 0.2933, 0.943], ["O", 0.0655, 0.8923, 0.9162], ["O", 0.4646, 0.3042, 0.6734], ["N", 0.653, 0.3251, 0.6299], ["Ga", 0.8441, 0.9151, 0.8469], ["Ga", 0.5099, 0.857, 0.8408], ["N", 0.8001, 0.5287, 0.8408], ["O", 0.2944, 0.0304, 0.6703], ["N", 0.3021, 0.0055, 0.8126], ["O", 0.5715, 0.4937, 0.7327], ["Ga", 0.473, 0.1634, 0.6495], ["Ga", 0.8984, 0.8408, 0.9375], ["Si", 0.2492, 0.8302, 0.7305], ["O", 0.2137, 0.9611, 0.7256], ["O", 0.6424, 0.8365, 0.621], ["Ga", 0.6857, 0.889, 0.8981], ["O", 0.1641, 0.3296, 0.965], ["Si", 0.9146, 0.7122, 0.8463], ["N", 0.0222, 0.5241, 0.6254], ["Ga", 0.3399, 0.1641, 0.7005], ["Ga", 0.6892, 0.4762, 0.8068], ["O", 0.848, 0.3003, 0.8573], ["Ga", 0.0087, 0.5029, 0.918], ["Si", 0.3619, 0.2021, 0.8044], ["O", 0.4992, 0.1607, 0.7196], ["O", 0.1596, 0.3687, 0.6251], ["Si", 0.3818, 0.9277, 0.7898], ["N", 0.1967, 0.1772, 0.8156], ["N", 0.0167, 0.0184, 0.6264], ["O", 0.0794, 0.7446, 0.8497], ["O", 0.9809, 0.9837, 0.9646], ["N", 0.6697, 0.8944, 0.8581], ["O", 0.852, 0.6082, 0.7253], ["N", 0.1433, 0.8194, 0.6246], ["Ga", 0.5987, 0.4699, 0.6532], ["O", 0.8037, 0.1716, 0.9648], ["O", 0.8477, 0.6539, 0.6226], ["Si", 0.8606, 0.6875, 0.6935], ["O", 0.3322, 0.1504, 0.6215], ["O", 0.4155, 0.5697, 0.7023], ["O", 0.7119, 0.7571, 0.9207], ["O", 0.3383, 0.6833, 0.9657], ["O", 0.5336, 0.0597, 0.7791], ["O", 0.9697, 0.6666, 0.6711], ["Si", 0.5501, 0.0447, 0.7056], ["Si", 0.8376, 0.8095, 0.7838], ["N", 0.6749, 0.3327, 0.9659], ["O", 0.1937, 0.833, 0.9659], ["O", 0.0659, 0.3733, 0.8992], ["O", 0.7608, 0.904, 0.778], ["O", 0.1825, 0.1789, 0.7118], ["N", 0.7481, 0.6293, 0.7797], ["O", 0.3146, 0.5922, 0.8773], ["O", 0.0799, 0.3697, 0.7229], ["O", 0.4879, 0.7927, 0.9134], ["O", 0.8662, 0.7872, 0.8708], ["Ga", 0.9905, 0.1583, 0.6428], ["O", 0.869, 0.3896, 0.6843], ["Si", 0.721, 0.5326, 0.7488], ["Si", 0.1942, 0.6922, 0.9521], ["Ga", 0.5362, 0.2051, 0.7578], ["O", 0.4037, 0.8171, 0.8103], ["O", 0.5184, 0.0308, 0.9665], ["Si", 0.5802, 0.6164, 0.7092], ["Si", 0.2387, 0.4309, 0.8914], ["Ga", 0.6572, 0.4774, 0.9472], ["O", 0.8302, 0.0659, 0.9077], ["Ga", 0.744, 0.9526, 0.7397], ["N", 0.6878, 0.6144, 0.6811], ["O", 0.9443, 0.0767, 0.7322], ["O", 0.599, 0.1174, 0.6727], ["O", 0.6032, 0.2816, 0.8718]]}, "structure_after_r2scan": {"lattice_angstrom": [[9.228, 5.328, 0.0], [-9.228, 5.328, 0.0], [0.0, 0.0, 46.61]], "sites_fractional": [["Si", 0.0007, 0.4995, 0.5875], ["Si", 0.1628, 0.8277, 0.5879], ["Si", 0.0012, 0.9997, 0.5892], ["Si", 0.168, 0.3373, 0.5879], ["Si", 0.3328, 0.6648, 0.5854], ["Si", 0.3339, 0.1637, 0.587], ["Si", 0.5007, 0.4973, 0.5895], ["Si", 0.6649, 0.8313, 0.5866], ["Si", 0.4955, 0.9918, 0.5869], ["Si", 0.6631, 0.3291, 0.5916], ["Si", 0.8338, 0.6637, 0.5876], ["Si", 0.8315, 0.1661, 0.5891], ["C", 0.1654, 0.6643, 0.5731], ["C", 0.3311, 0.9954, 0.5741], ["C", 0.1676, 0.1688, 0.5752], ["C", 0.3346, 0.4978, 0.5743], ["C", 0.4991, 0.8307, 0.5724], ["C", 0.501, 0.3314, 0.5753], ["C", 0.6672, 0.6647, 0.5751], ["C", 0.834, 0.0008, 0.5756], ["C", 0.6643, 0.1639, 0.5764], ["C", 0.8305, 0.4943, 0.5752], ["C", 0.9984, 0.833, 0.5742], ["C", 0.9983, 0.3311, 0.5749], ["Si", 0.1662, 0.6666, 0.5334], ["Si", 0.3326, 0.9986, 0.5338], ["Si", 0.1669, 0.1676, 0.5343], ["Si", 0.3336, 0.4989, 0.5339], ["Si", 0.4995, 0.8328, 0.533], ["Si", 0.5009, 0.3333, 0.5346], ["Si", 0.6668, 0.6661, 0.5343], ["Si", 0.8339, 0.0004, 0.5344], ["Si", 0.6664, 0.1667, 0.5347], ["Si", 0.8322, 0.4982, 0.5344], ["Si", 0.9995, 0.8335, 0.5341], ["Si", 0.9995, 0.3329, 0.5341], ["C", 0.1667, 0.5, 0.5205], ["C", 0.3333, 0.8333, 0.5205], ["C", 0.1667, 1.0, 0.5205], ["C", 0.3333, 0.3333, 0.5205], ["C", 0.5, 0.6667, 0.5205], ["C", 0.5, 0.1667, 0.5205], ["C", 0.6667, 0.5, 0.5205], ["C", 0.8333, 0.8333, 0.5205], ["C", 0.6667, 1.0, 0.5205], ["C", 0.8333, 0.3333, 0.5205], ["C", 0.0, 0.6667, 0.5205], ["C", 0.0, 0.1667, 0.5205], ["Si", 0.1667, 0.5, 0.4799], ["Si", 0.3333, 0.8333, 0.4799], ["Si", 0.1667, 1.0, 0.4799], ["Si", 0.3333, 0.3333, 0.4799], ["Si", 0.5, 0.6667, 0.4799], ["Si", 0.5, 0.1667, 0.4799], ["Si", 0.6667, 0.5, 0.4799], ["Si", 0.8333, 0.8333, 0.4799], ["Si", 0.6667, 1.0, 0.4799], ["Si", 0.8333, 0.3333, 0.4799], ["Si", 0.0, 0.6667, 0.4799], ["Si", 0.0, 0.1667, 0.4799], ["C", 0.1667, 0.6667, 0.4664], ["C", 0.3333, 0.0, 0.4664], ["C", 0.1667, 0.1667, 0.4664], ["C", 0.3333, 0.5, 0.4664], ["C", 0.5, 0.8333, 0.4664], ["C", 0.5, 0.3333, 0.4664], ["C", 0.6667, 0.6667, 0.4664], ["C", 0.8333, 0.0, 0.4664], ["C", 0.6667, 0.1667, 0.4664], ["C", 0.8333, 0.5, 0.4664], ["C", 0.0, 0.8333, 0.4664], ["C", 0.0, 0.3333, 0.4664], ["Si", 0.1667, 0.6667, 0.4259], ["Si", 0.3333, 0.0, 0.4259], ["Si", 0.1667, 0.1667, 0.4259], ["Si", 0.3333, 0.5, 0.4259], ["Si", 0.5, 0.8333, 0.4259], ["Si", 0.5, 0.3333, 0.4259], ["Si", 0.6667, 0.6667, 0.4259], ["Si", 0.8333, 0.0, 0.4259], ["Si", 0.6667, 0.1667, 0.4259], ["Si", 0.8333, 0.5, 0.4259], ["Si", 0.0, 0.8333, 0.4259], ["Si", 0.0, 0.3333, 0.4259], ["C", 1.0, 0.5, 0.4125], ["C", 0.1667, 0.8333, 0.4125], ["C", 0.0, 0.0, 0.4125], ["C", 0.1667, 0.3333, 0.4125], ["C", 0.3333, 0.6667, 0.4125], ["C", 0.3333, 0.1667, 0.4125], ["C", 0.5, 0.5, 0.4125], ["C", 0.6667, 0.8333, 0.4125], ["C", 0.5, 1.0, 0.4125], ["C", 0.6667, 0.3333, 0.4125], ["C", 0.8333, 0.6667, 0.4125], ["C", 0.8333, 0.1667, 0.4125], ["Si", 1.0, 0.5, 0.3719], ["Si", 0.1667, 0.8333, 0.3719], ["Si", 0.0, 0.0, 0.3719], ["Si", 0.1667, 0.3333, 0.3719], ["Si", 0.3333, 0.6667, 0.3719], ["Si", 0.3333, 0.1667, 0.3719], ["Si", 0.5, 0.5, 0.3719], ["Si", 0.6667, 0.8333, 0.3719], ["Si", 0.5, 1.0, 0.3719], ["Si", 0.6667, 0.3333, 0.3719], ["Si", 0.8333, 0.6667, 0.3719], ["Si", 0.8333, 0.1667, 0.3719], ["C", 0.1667, 0.6667, 0.3583], ["C", 0.3333, 0.0, 0.3583], ["C", 0.1667, 0.1667, 0.3583], ["C", 0.3333, 0.5, 0.3583], ["C", 0.5, 0.8333, 0.3583], ["C", 0.5, 0.3333, 0.3583], ["C", 0.6667, 0.6667, 0.3583], ["C", 0.8333, 0.0, 0.3583], ["C", 0.6667, 0.1667, 0.3583], ["C", 0.8333, 0.5, 0.3583], ["C", 0.0, 0.8333, 0.3583], ["C", 0.0, 0.3333, 0.3583], ["H", 0.1667, 0.6667, 0.3354], ["H", 0.3333, 0.0, 0.3354], ["H", 0.1667, 0.1667, 0.3354], ["H", 0.3333, 0.5, 0.3354], ["H", 0.5, 0.8333, 0.3354], ["H", 0.5, 0.3333, 0.3354], ["H", 0.6667, 0.6667, 0.3354], ["H", 0.8333, 0.0, 0.3354], ["H", 0.6667, 0.1667, 0.3354], ["H", 0.8333, 0.5, 0.3354], ["H", 0.0, 0.8333, 0.3354], ["H", 0.0, 0.3333, 0.3354], ["Si", 0.0015, 0.5019, 0.9967], ["Si", 0.1713, 0.836, 0.0003], ["Si", 0.9953, 0.9963, 0.9988], ["Si", 0.1628, 0.331, 0.9998], ["Si", 0.3355, 0.6702, 0.0018], ["Si", 0.3331, 0.1773, 0.9988], ["Si", 0.5039, 0.5069, 0.0007], ["Si", 0.6659, 0.8384, 0.0014], ["Si", 0.5014, 0.005, 0.0012], ["Si", 0.6691, 0.3348, 0.0019], ["Si", 0.8335, 0.6666, 0.9992], ["Si", 0.8301, 0.1674, 0.9999], ["C", 0.1667, 0.6668, 0.0136], ["C", 0.3339, 0.0077, 0.0123], ["C", 0.1632, 0.1654, 0.013], ["C", 0.3331, 0.5004, 0.0127], ["C", 0.4987, 0.8366, 0.0146], ["C", 0.5011, 0.3385, 0.0134], ["C", 0.6696, 0.671, 0.0138], ["C", 0.834, 0.0033, 0.0134], ["C", 0.6671, 0.1682, 0.0153], ["C", 0.8366, 0.5033, 0.0129], ["C", 0.001, 0.8325, 0.0124], ["C", 0.9987, 0.3351, 0.012], ["Si", 0.1659, 0.666, 0.054], ["Si", 0.3333, 0.0019, 0.0536], ["Si", 0.1656, 0.1657, 0.0536], ["Si", 0.3332, 0.4997, 0.0539], ["Si", 0.4997, 0.8342, 0.0546], ["Si", 0.4998, 0.3341, 0.054], ["Si", 0.6676, 0.6672, 0.0541], ["Si", 0.8337, 0.001, 0.0539], ["Si", 0.6669, 0.1667, 0.0547], ["Si", 0.8349, 0.5011, 0.0536], ["Si", 0.9999, 0.8327, 0.0535], ["Si", 0.9994, 0.3337, 0.0533], ["C", 0.1667, 0.5, 0.0674], ["C", 0.3333, 0.8333, 0.0674], ["C", 0.1667, 1.0, 0.0674], ["C", 0.3333, 0.3333, 0.0674], ["C", 0.5, 0.6667, 0.0674], ["C", 0.5, 0.1667, 0.0674], ["C", 0.6667, 0.5, 0.0674], ["C", 0.8333, 0.8333, 0.0674], ["C", 0.6667, 1.0, 0.0674], ["C", 0.8333, 0.3333, 0.0674], ["C", 0.0, 0.6667, 0.0674], ["C", 0.0, 0.1667, 0.0674], ["Si", 0.1667, 0.5, 0.108], ["Si", 0.3333, 0.8333, 0.108], ["Si", 0.1667, 1.0, 0.108], ["Si", 0.3333, 0.3333, 0.108], ["Si", 0.5, 0.6667, 0.108], ["Si", 0.5, 0.1667, 0.108], ["Si", 0.6667, 0.5, 0.108], ["Si", 0.8333, 0.8333, 0.108], ["Si", 0.6667, 1.0, 0.108], ["Si", 0.8333, 0.3333, 0.108], ["Si", 0.0, 0.6667, 0.108], ["Si", 0.0, 0.1667, 0.108], ["C", 0.1667, 0.6667, 0.1216], ["C", 0.3333, 0.0, 0.1216], ["C", 0.1667, 0.1667, 0.1216], ["C", 0.3333, 0.5, 0.1216], ["C", 0.5, 0.8333, 0.1216], ["C", 0.5, 0.3333, 0.1216], ["C", 0.6667, 0.6667, 0.1216], ["C", 0.8333, 0.0, 0.1216], ["C", 0.6667, 0.1667, 0.1216], ["C", 0.8333, 0.5, 0.1216], ["C", 0.0, 0.8333, 0.1216], ["C", 0.0, 0.3333, 0.1216], ["Si", 0.1667, 0.6667, 0.1621], ["Si", 0.3333, 0.0, 0.1621], ["Si", 0.1667, 0.1667, 0.1621], ["Si", 0.3333, 0.5, 0.1621], ["Si", 0.5, 0.8333, 0.1621], ["Si", 0.5, 0.3333, 0.1621], ["Si", 0.6667, 0.6667, 0.1621], ["Si", 0.8333, 0.0, 0.1621], ["Si", 0.6667, 0.1667, 0.1621], ["Si", 0.8333, 0.5, 0.1621], ["Si", 0.0, 0.8333, 0.1621], ["Si", 0.0, 0.3333, 0.1621], ["C", 1.0, 0.5, 0.1754], ["C", 0.1667, 0.8333, 0.1754], ["C", 0.0, 0.0, 0.1754], ["C", 0.1667, 0.3333, 0.1754], ["C", 0.3333, 0.6667, 0.1754], ["C", 0.3333, 0.1667, 0.1754], ["C", 0.5, 0.5, 0.1754], ["C", 0.6667, 0.8333, 0.1754], ["C", 0.5, 1.0, 0.1754], ["C", 0.6667, 0.3333, 0.1754], ["C", 0.8333, 0.6667, 0.1754], ["C", 0.8333, 0.1667, 0.1754], ["Si", 1.0, 0.5, 0.2161], ["Si", 0.1667, 0.8333, 0.2161], ["Si", 0.0, 0.0, 0.2161], ["Si", 0.1667, 0.3333, 0.2161], ["Si", 0.3333, 0.6667, 0.2161], ["Si", 0.3333, 0.1667, 0.2161], ["Si", 0.5, 0.5, 0.2161], ["Si", 0.6667, 0.8333, 0.2161], ["Si", 0.5, 1.0, 0.2161], ["Si", 0.6667, 0.3333, 0.2161], ["Si", 0.8333, 0.6667, 0.2161], ["Si", 0.8333, 0.1667, 0.2161], ["C", 0.1667, 0.6667, 0.2296], ["C", 0.3333, 0.0, 0.2296], ["C", 0.1667, 0.1667, 0.2296], ["C", 0.3333, 0.5, 0.2296], ["C", 0.5, 0.8333, 0.2296], ["C", 0.5, 0.3333, 0.2296], ["C", 0.6667, 0.6667, 0.2296], ["C", 0.8333, 0.0, 0.2296], ["C", 0.6667, 0.1667, 0.2296], ["C", 0.8333, 0.5, 0.2296], ["C", 0.0, 0.8333, 0.2296], ["C", 0.0, 0.3333, 0.2296], ["H", 0.1667, 0.6667, 0.2526], ["H", 0.3333, 0.0, 0.2526], ["H", 0.1667, 0.1667, 0.2526], ["H", 0.3333, 0.5, 0.2526], ["H", 0.5, 0.8333, 0.2526], ["H", 0.5, 0.3333, 0.2526], ["H", 0.6667, 0.6667, 0.2526], ["H", 0.8333, 0.0, 0.2526], ["H", 0.6667, 0.1667, 0.2526], ["H", 0.8333, 0.5, 0.2526], ["H", 0.0, 0.8333, 0.2526], ["H", 0.0, 0.3333, 0.2526], ["Si", 0.9948, 0.6596, 0.6371], ["O", 0.855, 0.4619, 0.8969], ["Ga", 0.538, 0.6925, 0.9443], ["O", 0.3736, 0.8443, 0.8688], ["Ga", 0.1608, 0.9825, 0.6411], ["N", 0.3984, 0.8558, 0.7122], ["O", 0.1932, 0.5488, 0.6719], ["Ga", 0.9038, 0.1862, 0.8807], ["O", 0.334, 0.2148, 0.9636], ["O", 0.3662, 0.1756, 0.77], ["O", 0.8412, 0.1775, 0.6257], ["O", 0.6608, 0.7498, 0.7253], ["Si", 0.1942, 0.0313, 0.9054], ["Si", 0.6609, 0.1708, 0.9531], ["Si", 0.7792, 0.3811, 0.8661], ["Si", 0.1558, 0.1573, 0.85], ["Ga", 0.1055, 0.9576, 0.8006], ["O", 0.9823, 0.0958, 0.8551], ["Ga", 0.3733, 0.6906, 0.6931], ["O", 0.6362, 0.1669, 0.919], ["O", 0.5129, 0.8116, 0.6679], ["O", 0.9995, 0.879, 0.7669], ["Si", 0.5353, 0.2238, 0.9033], ["O", 0.9899, 0.1801, 0.6792], ["O", 0.6549, 0.8405, 0.9672], ["O", 0.1858, 0.0346, 0.8685], ["O", 0.4856, 0.9633, 0.6223], ["Si", 0.3357, 0.7198, 0.8945], ["O", 0.323, 0.4249, 0.9209], ["N", 0.0344, 0.5288, 0.9598], ["O", 0.8215, 0.6554, 0.9626], ["O", 0.509, 0.3061, 0.8173], ["Ga", 0.0402, 0.4728, 0.7019], ["O", 0.5468, 0.3695, 0.9165], ["Si", 0.4927, 0.8166, 0.6349], ["O", 0.5021, 0.4938, 0.6239], ["N", 0.3362, 0.6654, 0.6224], ["O", 0.1302, 0.6456, 0.721], ["Ga", 0.0465, 0.9541, 0.7279], ["O", 0.9386, 0.8416, 0.6987], ["Ga", 0.7675, 0.2671, 0.6546], ["N", 0.1939, 0.6731, 0.9157], ["O", 0.6916, 0.361, 0.7656], ["Ga", 0.2449, 0.8944, 0.8494], ["O", 0.6825, 0.0483, 0.7234], ["O", 0.5182, 0.5229, 0.9642], ["N", 0.9178, 0.8182, 0.8181], ["O", 0.3678, 0.0848, 0.9065], ["O", 0.2441, 0.3103, 0.8666], ["O", 0.1696, 0.1583, 0.9184], ["Si", 0.0481, 0.2001, 0.7118], ["Si", 0.1815, 0.5267, 0.6375], ["O", 0.2629, 0.8068, 0.7658], ["Si", 0.2545, 0.2805, 0.943], ["O", 0.0663, 0.8801, 0.9165], ["O", 0.4606, 0.2895, 0.6737], ["N", 0.6494, 0.3157, 0.6301], ["Ga", 0.8444, 0.8939, 0.8469], ["Ga", 0.5103, 0.8381, 0.8405], ["N", 0.8015, 0.5081, 0.8402], ["O", 0.2882, 0.0166, 0.6703], ["N", 0.3, 0.9821, 0.8124], ["O", 0.5666, 0.471, 0.7324], ["Ga", 0.4677, 0.1491, 0.6494], ["Ga", 0.9005, 0.833, 0.9379], ["Si", 0.2437, 0.8087, 0.7304], ["O", 0.2103, 0.9409, 0.726], ["O", 0.6407, 0.8328, 0.6209], ["Ga", 0.6856, 0.8715, 0.8976], ["O", 0.1611, 0.3201, 0.9647], ["Si", 0.9137, 0.6905, 0.8463], ["N", 0.0221, 0.5185, 0.6251], ["Ga", 0.3381, 0.1485, 0.7008], ["Ga", 0.6889, 0.4531, 0.8062], ["O", 0.8445, 0.2779, 0.857], ["Ga", 0.0094, 0.4895, 0.9181], ["Si", 0.3614, 0.1798, 0.8043], ["O", 0.4956, 0.1401, 0.7194], ["O", 0.158, 0.363, 0.6247], ["Si", 0.3793, 0.9039, 0.7896], ["N", 0.1964, 0.1548, 0.8156], ["N", 0.0142, 0.0126, 0.6261], ["O", 0.0796, 0.7259, 0.85], ["O", 0.9822, 0.9787, 0.9644], ["N", 0.669, 0.872, 0.8577], ["O", 0.8469, 0.5883, 0.7252], ["N", 0.1405, 0.8129, 0.6245], ["Ga", 0.5942, 0.4545, 0.6529], ["O", 0.8053, 0.1688, 0.9648], ["O", 0.8469, 0.648, 0.6226], ["Si", 0.8575, 0.67, 0.6936], ["O", 0.3295, 0.1427, 0.6217], ["O", 0.4131, 0.5495, 0.7012], ["O", 0.7131, 0.7439, 0.9211], ["O", 0.3376, 0.6778, 0.9655], ["O", 0.5309, 0.0356, 0.7787], ["O", 0.9663, 0.6504, 0.671], ["Si", 0.5446, 0.0234, 0.705], ["Si", 0.8345, 0.7876, 0.7836], ["N", 0.6734, 0.3272, 0.9657], ["O", 0.1935, 0.8262, 0.9655], ["O", 0.0652, 0.358, 0.8988], ["O", 0.7572, 0.8816, 0.7779], ["O", 0.1821, 0.162, 0.7135], ["N", 0.7449, 0.6071, 0.7796], ["O", 0.3134, 0.5764, 0.8771], ["O", 0.0762, 0.3514, 0.7237], ["O", 0.4883, 0.7774, 0.913], ["O", 0.8638, 0.7643, 0.8708], ["Ga", 0.991, 0.154, 0.6424], ["O", 0.868, 0.3707, 0.6842], ["Si", 0.7163, 0.5105, 0.7485], ["Si", 0.1931, 0.6848, 0.9517], ["Ga", 0.5342, 0.1814, 0.7575], ["O", 0.4031, 0.7942, 0.8102], ["O", 0.5195, 0.026, 0.9663], ["Si", 0.5765, 0.5951, 0.7091], ["Si", 0.2371, 0.4146, 0.891], ["Ga", 0.6568, 0.4713, 0.9466], ["O", 0.8294, 0.0481, 0.9074], ["Ga", 0.7401, 0.9311, 0.7396], ["N", 0.6851, 0.5965, 0.6811], ["O", 0.9401, 0.057, 0.7321], ["O", 0.5946, 0.1023, 0.6724], ["O", 0.6032, 0.266, 0.8714]]}, "definitions": "The barrier for holes is the channel's valence edge less the insulator's, and that for electrons is the insulator's conduction edge less the channel's. By our own rule, the glass's valence edge passes over one filled level for every 20 anions, which in oxides usually puts it 0.2 to 0.7 eV under the highest, and with nitrogen can put it further. Its conduction edge passes over up to as many empty levels that are spread over fewer than ten atoms.", "run_times": ["r²SCAN and HSE06 on the channel's crystal (8 atoms): 8 s on 16 vCPUs (Intel Xeon).", "melt, quench and vibrations of the glass with PET-MAD, 6 runs (124 atoms): 2,736 to 2,881 s each on 4 vCPUs (AMD EPYC).", "r²SCAN relaxation of the glass in the DFT code, 6 runs (124 atoms): 181 to 473 s each on 16 vCPUs (AMD EPYC, Intel Xeon).", "levels of the glass in the DFT code, once with HSE06 and twice with dielectric-dependent PBE0, 6 runs (124 atoms): 323 to 810 s each on 16 vCPUs (AMD EPYC, Intel Xeon).", "melt and quench of the insulator on the channel with PET-MAD, 10 runs (293 atoms): 698 to 1,502 s each on 16 vCPUs (AMD EPYC, Intel Xeon).", "r²SCAN relaxation of the stack in the DFT code, 10 runs (389 atoms): 133 to 384 s each on 16 vCPUs (AMD EPYC, Intel Xeon)."]}